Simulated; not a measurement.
{"formula": "Tl6Ge2O7", "space_group": "P-3", "property": "electric field gradients and quadrupole couplings", "method": {"name": "r²SCAN", "program": "dft", "known_error": "In our tests on 74 crystals, 83 quadrupole couplings of various elements lay typically 10% from the measured ones, and within 25% four times in five, though small ones can be far off."}, "notes": ["The gradients are for atoms at rest. Vzz is the tensor's principal value of largest size. A coupling is the size of eQVzz/h, for the isotope's tabulated quadrupole moment Q (Stone, IAEA, INDC(NDS)-0833, 2021). A site's number counts its element's sites in the structure's order.", "Spin–orbit coupling is left out, which can move the gradients at and beside Tl. In our tests it moved some heavy elements' by next to nothing, and Bi's in Bi₂Se₃ by over half.", "We haven't compared a gradient at Tl1 and Tl2 with measurement, so the known error doesn't cover it.", "The remaining notes are on the crystal's structure and ground state.", "The gap in r²SCAN is typically 20 to 30% too narrow, by our tests.", "With spin–orbit coupling a gap in r²SCAN is usually too narrow, so it needn't be nearer the real one than the gap without."], "caution": "The crystal's structure or ground state is in some doubt; see the notes after the results.", "structure": {"cell": {"a": 9.958, "c": 8.15}, "sites": [["Tl", "6g", 0.0426, 0.3542, 0.1204], ["Tl", "6g", 0.0397, 0.3602, 0.6323], ["Ge", "2d", "1/3", "2/3", 0.4043], ["Ge", "2d", "1/3", "2/3", 0.8424], ["O", "2d", "1/3", "2/3", 0.6232], ["O", "6g", 0.1393, 0.5438, 0.8943], ["O", "6g", 0.1396, 0.5424, 0.3513]], "relaxed_in": "r²SCAN", "starting_structure": "a calculated one from the Materials Cloud three-dimensional crystals database, as copied in the data set Massive Atomic Diversity"}, "values": {"sites": {"Tl1": {"Vzz_1e21_V_per_m2": -20.5, "asymmetry": 0.57}, "Tl2": {"Vzz_1e21_V_per_m2": -23.2, "asymmetry": 0.36}, "Ge1": {"Vzz_1e21_V_per_m2": 9.6, "asymmetry": 0.0, "isotope": "73Ge", "quadrupole_coupling_size_MHz": 45.5, "highest_NQR_line_MHz": 7.58}, "Ge2": {"Vzz_1e21_V_per_m2": 10.3, "asymmetry": 0.0, "isotope": "73Ge", "quadrupole_coupling_size_MHz": 49.0, "highest_NQR_line_MHz": 8.16}, "O1": {"Vzz_1e21_V_per_m2": 11.8, "asymmetry": 0.0, "Vzz_axis": "along c (towards a neighbouring Ge)", "isotope": "17O", "quadrupole_coupling_size_MHz": 7.33, "highest_NQR_line_MHz": 2.2}, "O2": {"Vzz_1e21_V_per_m2": 7.76, "asymmetry": 0.16, "Vzz_axis": "towards a neighbouring Ge", "isotope": "17O", "quadrupole_coupling_size_MHz": 4.8, "highest_NQR_line_MHz": 1.43}, "O3": {"Vzz_1e21_V_per_m2": 8.11, "asymmetry": 0.24, "Vzz_axis": "towards a neighbouring Ge", "isotope": "17O", "quadrupole_coupling_size_MHz": 5.02, "highest_NQR_line_MHz": 1.49}}}, "ground_state": {"method": "r²SCAN", "program": "dft", "energy_above_hull_meV_per_atom": 0, "magnetic_order": "none"}, "notes_on_the_results": {"notes": ["By Löwdin's projections, O1's p orbital along the axis of Vzz holds 1.51 electrons, and the two across it 1.80 each on average; O2's p orbital along the axis of Vzz holds 1.54 electrons, and the two across it 1.73 each on average; O3's p orbital along the axis of Vzz holds 1.53 electrons, and the two across it 1.73 each on average. These counts move charge from anions to cations, so they compare only between sites with like neighbours, and to about 0.03 electron. In our tests such counts followed large changes of a gradient, but not always those of about 10%.", "The remaining notes are on the crystal's structure and ground state.", "The ground state's band edges weren't searched for again with spin–orbit coupling, so its gap with that may be too wide."]}, "run_times": {"this_property": ["r²SCAN single point with electric field gradients (30 atoms, 80 k-points): 16 s on 16 vCPUs (AMD EPYC).", "r²SCAN single point (30 atoms, 80 k-points): 23 s on 16 vCPUs (AMD EPYC).", "Together these used 10 vCPU-minutes."]}}